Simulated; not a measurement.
{"formula": "Y3Ni2Ge4", "space_group": "C2/m", "property": "plasma frequency and Fermi velocity", "method": {"name": "r²SCAN", "program": "The DFT code and BoltzTraP2 26.3.1", "known_error": "In our tests on 28 metals, its plasma frequencies missed the measured ones by 13% in the median and were mostly too high, most of all in the magnets Fe and FeSn, at 1.7 and 2.6 times the measured."}, "notes": ["BoltzTraP2 interpolated the bands from 14573 irreducible k-points. The sums over the Fermi surface are at 300 K, without spin–orbit coupling. The plasma frequency is Drude's, unscreened. All electrons are taken to have one mean free path λ, which isn't calculated. Correlations that make electrons heavier are left out."], "values": {"plasma_frequency_eV": 3.03, "rms_fermi_velocity_1e5_m_per_s": 4.27, "resistivity_times_mean_free_path_1e-16_ohm_m2": 24.3, "lowest_plasma_frequency_eV": 2.13, "highest_plasma_frequency_eV": 3.42, "resistivity_times_mean_free_path_along_best_axis_1e-16_ohm_m2": 19.0, "resistivity_times_mean_free_path_along_worst_axis_1e-16_ohm_m2": 44.6}, "structure": {"cell": {"a": 10.721, "b": 4.094, "c": 8.101, "beta": 101.28}, "sites": [["Y", "2a", 0, 0, 0], ["Y", "4i", 0.339, 0, 0.3402], ["Ni", "4i", 0.3937, 0, 0.719], ["Ge", "4i", 0.061, 0, 0.3805], ["Ge", "4i", 0.2813, 0, 0.9275]], "relaxed_in": "r²SCAN", "starting_structure": "a calculated one from the Alexandria database"}, "ground_state": {"method": "r²SCAN", "program": "dft", "energy_above_hull_meV_per_atom": 0, "magnetic_order": "none"}, "notes_on_the_results": {"notes": ["The plasma frequency is 3.42 eV at 11° from [10−1], 3.35 along b and 2.13 at 22° from the normal to the ab plane, with a root mean square of 3.03. On their own k-mesh, these sums have 0.37 states per eV and atom at the Fermi level.", "The resistivity times λ is 19.0 × 10⁻¹⁶ Ω m² at 19° from a, 20.6 along b and 44.6 at 19° from the normal to the ab plane, with a harmonic mean of 24.3."]}, "run_times": {"this_property": ["r²SCAN single point with band energies, 23 runs (9 atoms, 240 k-points): from 13 s (bands at 134 k-points) to 42 s (bands at 1,762 k-points) on 16 vCPUs (AMD EPYC), summing to 11 min.", "BoltzTraP2, band interpolation and Boltzmann transport, 4 runs (9 atoms): from 3 s (5 bands, 134 irreducible k-points) to 25 s (6 bands, 2,684 irreducible k-points) on 4 vCPUs (AMD EPYC), summing to 35 s.", "BoltzTraP2, band interpolation and Boltzmann transport, 2 runs (9 atoms, 6 bands): 2.8 min (7,050 irreducible k-points) and 12 min (14,573 irreducible k-points) on 32 vCPUs (AMD EPYC).", "Together these used 11 vCPU-hours."]}}